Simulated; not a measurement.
{"step": "AlClI3* → AlClI2* + I*", "face": "Al₃Ti(110)", "about": "Part of a network of reactions for the thermal atomic layer deposition of Al3Ti on itself. The slab was cut from the crystal at rev-vdW-DF2's lattice (a = 3.833, c = 8.610 Å), and is 8.1 Å thick, with its lowest 57% of atoms held and Al outermost. In rev-vdW-DF2 it had the lowest surface energy of 23 endings of 9 low-index faces that aren't polar, each in its smallest cell, at chemical potentials midway between those of the film's equilibria with its two neighbouring solids. In rev-vdW-DF2's tests of this slab with Cl, CO and an adatom, a finer k-mesh than the energies' moved an energy of adsorption by up to 0.03 eV (1.9%), a wider cell (where the site was the same) by 0.007 eV (0.5%), and more held layers by 0.07 eV (4.5%), where the percentages are of those energies' mean size.", "method": "Plane-wave PAW DFT in our DFT code. rev-vdW-DF2 made the structures and vibrations, from starts that learned potentials proposed, and r²SCAN+rVV10, optB88-vdW and RPBE are single points on those structures. optB88-vdW is close kin to rev-vdW-DF2, so their agreement shows little, and RPBE has no dispersion, so it binds large fragments too weakly. A star marks what is adsorbed. Each fragment is alone in its cell on a clean face, where a film that grows is crowded and rough. Energies are electronic, with no zero-point energy unless they say so. The slab is Al66Ti18, with its lowest 48 atoms held, in a cell of 1.40 nm² by 27.5 Å, with a dipole correction. Its k-mesh is 2×2 shifted for structures and 3×3 shifted for energies, which are extrapolated from a Gaussian smearing of 0.2 eV. Each energy had a search for lower electronic states. rev-vdW-DF2's also tested for a magnet, and the other methods have spin only where it found one. Wavenumbers are with the slab held still, so by the reduced mass the stretch of a bond to one of its atoms is too low, by up to about half where that atom is much the lighter. Reactants and products are each at their lowest found, and apart, from runs that aren't among those timed here. Atoms count as bonded within 1.22 times the sum of their covalent radii plus 0.1 Å, and hollows of different stacking aren't told apart.", "search": "The learned potential PET-MAD began 18 scans and 40 guesses with the bonds half made, and refined the lowest, which it also tried at 24 other places. Another learned potential climbed from 32 copies of the lowest tops. A second search began from a low pose of AlClI3* that DFT had relaxed, and DFT also tried pulling that apart. DFT tried 4 of the lowest paths, and a lower one may exist. Moves between sites and conformers are taken to be faster than the step. One calculator jumped between all these structures, which is the likely cause of any warning on its trajectory's energy.", "known_errors": ["Against 15 barriers of small molecules on Ru, Rh, Ir and NiAl, derived from measurements (three are those of functionals that match molecular beams, one of them RPBE), the mean absolute error was 0.41 eV (46% of the mean size) in rev-vdW-DF2, 0.50 (55%) in r²SCAN+rVV10, 0.35 (39%) in optB88-vdW and 0.16 (18%) in RPBE. On average rev-vdW-DF2 put the 7 from the gas 0.56 eV (77%) too low, the 5 splittings on the surface 0.29 eV (31%) too low and the 3 recombinations 0.28 eV (22%) too high. In rev-vdW-DF2, 29 differences between them of over 0.2 eV (0.87 on average) were 58% off, and 86% had the right sign. So rev-vdW-DF2 missed our pass mark (0.2 eV and 25%, with differences under 50% off and 85% right in sign). RPBE met it. Trends between faces are barely tested. No measured case had a halogen, a precursor or a large ligand, or was on Mo or a silicide.", "In all 26 whole reactions that were checked against tabulated enthalpies (of metal halides, carbonyls and RuO₄), all four methods put the way from the gaseous precursor to the film too far uphill, by a mean 1.6 to 1.9 eV a molecule (47% to 57% of the mean size). Their spread doesn't show this error, and how it's shared among the steps is unknown.", "A random 162 steps were searched again on PET-MAD alone, about three times as hard and from another seed. In rev-vdW-DF2 its top was over 0.1 eV lower (about 14% of a typical barrier) in 24, and that much higher in 11. Only 10 of the lower ones were converged saddles that lead to the products, and those were at most 0.5 eV lower.", "As a test of the program alone, VASP made r²SCAN+rVV10 single points on the same structures for 1099 steps of smaller fragments without spin. Its barriers differed from our DFT code's by a mean 0.004 eV (0.6% of their mean size), and by at most 0.03."], "outcome": "The top is a saddle that was converged on DFT's forces, with a negative curvature along its mode. DFT relaxations from its two sides gave the structures before and after it. Those could stop at 0.05 eV/Å, so either may be a shelf and no true minimum. The Al–I distance is already 3.40 Å in the minimum before this saddle, as such a bond is stretched in the reactant too.", "top_above_the_reactants_eV": {"rev-vdW-DF2": 0.01, "r²SCAN+rVV10": 0.02, "optB88-vdW": 0.01, "RPBE": 0.0, "range": "0.02 eV, of values near zero (0.01 eV without RPBE)"}, "reaction_energy_eV": {"rev-vdW-DF2": -0.75, "r²SCAN+rVV10": -0.9, "optB88-vdW": -0.74, "RPBE": -0.94, "range": "0.20 eV, 24% of their mean size (0.16 eV without RPBE)", "signs": "agree"}, "rates": {"about": "By transition-state theory, at kT/h over the highest in free energy of the top and the two sides, with no tunnelling, diffusion or count of equivalent paths. Where two fragments meet, a constant is per site, and is to be multiplied by both coverages. The adsorbate's atoms vibrate harmonically on a rigid slab, with imaginary modes and those under 50 cm⁻¹ raised to that, which understates the entropy of what is loosely bound.", "°C": [200, 300, 400], "forward": {"rev-vdW-DF2_zero_point_change_to_the_top_eV": 0.0, "rev-vdW-DF2_prefactor_over_the_top_at_300_°C_per_s": "1.5e+12", "log10_rate_constant_per_s": {"rev-vdW-DF2": [12.1, 12.1, 12.1], "r²SCAN+rVV10": [12.0, 12.1, 12.1], "optB88-vdW": [12.1, 12.2, 12.2], "RPBE": [12.2, 12.2, 12.2], "range": [0.2, 0.1, 0.1], "range_without_RPBE": [0.1, 0.1, 0.1]}}, "backward": {"rev-vdW-DF2_zero_point_change_to_the_top_eV": 0.0, "rev-vdW-DF2_prefactor_over_the_top_at_300_°C_per_s": "2.5e+12", "log10_rate_constant_per_s": {"rev-vdW-DF2": [4.4, 5.8, 6.8], "r²SCAN+rVV10": [2.7, 4.4, 5.6], "optB88-vdW": [4.5, 5.9, 6.9], "RPBE": [2.4, 4.1, 5.4], "range": [2.1, 1.8, 1.5], "range_without_RPBE": [1.8, 1.5, 1.3]}}}, "in_rev-vdW-DF2": {"apart": {"AlClI3*": "Al to 4 Al and 1 Ti; I to 2 Al (×2)", "AlClI2*": "Al to 4 Al and 1 Ti; Cl to 1 Al; I to 1 Al (×2)", "I*": "I to 2 Al"}, "along_the_path": {"before": {"eV_against_the_top_on_the_structures_mesh": -0.01, "parting_Al1–I5_Å": 3.4, "bonded": "Al to 4 Al and 1 Ti; I to 2 Al (×2)"}, "top": {"eV_against_the_top_on_the_structures_mesh": 0.0, "parting_Al1–I5_Å": 3.6, "bonded": "Al to 4 Al and 1 Ti; I to 2 Al (×2)"}, "after": {"eV_against_the_top_on_the_structures_mesh": -0.77, "parting_Al1–I5_Å": 3.74, "bonded": "Al to 4 Al and 1 Ti; Cl to 1 Al; I to 2 Al (×2); I to 1 Al"}}, "at_the_top": {"bonds_to_the_slab_Å": {"Al1–Ti(s)": [2.68], "Al1–Al(s)": [2.94, 2.94, 2.95, 2.96], "I3–Al(s)": [2.81, 2.95], "I5–Al(s)": [2.74, 3.17]}, "own_bonds_Å": {"Al1–Cl2": 2.18, "Al1–I4": 2.64}, "bader_charge_e": -1.75, "bader_charges_e": {"Al1": 1.02, "Cl2": -0.82, "I3": -0.65, "I4": -0.67, "I5": -0.63}, "work_function_eV": {"clean": 4.3, "with_it": 5.07}, "d_band_centre_of_the_bonded_atoms_when_clean_eV": 1.23, "largest_move_of_a_slab_atom_Å": 0.17, "wavenumbers_cm-1": "16i 25 27 43 51 56 60 90 95 98 108 136 182 275 431", "structure_Å": "Al1 0.00 0.00 1.47; Cl2 1.74 0.00 2.79; I3 -0.15 -3.16 2.42; I4 -2.18 0.44 2.90; I5 0.40 3.46 2.38; Ti(s) -0.01 0.01 -1.21; Al(s) -1.41 -2.19 0.10; Al(s) 1.40 2.24 0.13; Al(s) 1.38 -2.21 0.08; Al(s) -1.39 2.20 0.10"}}, "notes": ["Past the top further bonds part, to give AlClI* + 2 I*, so the path doesn't end at the equation's products, and any backward rate follows only from detailed balance."], "doubts": ["Some of these results are doubtful; see the notes after them."], "notes_on_the_results": {"doubts": ["AlClI3* is 0.24 eV higher in rev-vdW-DF2 in the lowest pose found with no bond past the usual limit."]}, "run_times": ["a search for a fragment's poses with the learned potential PET-MAD (89 atoms): 451 s on 16 vCPUs (AMD EPYC).", "a search for a step's saddles with the learned potential PET-MAD, 2 runs (89 atoms): 882 to 1,187 s each on 16 vCPUs (AMD EPYC).", "rev-vdW-DF2 search for a saddle and its ends in our DFT code, with the learned potential PET-MAD choosing the steps, 4 runs (89 atoms): 644 to 6,482 s each on 16 vCPUs (AMD EPYC, Intel Xeon).", "rev-vdW-DF2 relaxation of a slab in our DFT code (84 atoms): 22 s on 16 vCPUs (AMD EPYC).", "rev-vdW-DF2 single point on a slab in our DFT code, with a search for lower electronic states, 3 runs (84 to 89 atoms): 15 to 575 s each on 16 vCPUs (AMD EPYC, Intel Xeon).", "r²SCAN+rVV10 single point on a slab in our DFT code, with a search for lower electronic states, 2 runs (84 to 89 atoms): 85 to 144 s each on 16 vCPUs (AMD EPYC).", "optB88-vdW single point on a slab in our DFT code, with a search for lower electronic states, 2 runs (84 to 89 atoms): 29 to 50 s each on 16 vCPUs (AMD EPYC).", "RPBE single point on a slab in our DFT code, with a search for lower electronic states, 2 runs (84 to 89 atoms): 21 to 33 s each on 16 vCPUs (AMD EPYC).", "searches for saddles and their ends with a learned potential, and not DFT (89 atoms): 6 s on one shared H100.", "rev-vdW-DF2 force constants of an adsorbate by finite differences in our DFT code (89 atoms): 363 s on 16 vCPUs (AMD EPYC)."]}